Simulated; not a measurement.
{"formula": "AuCrSnSe3", "space_group": "Cmcm", "property": "magnetic ground state among collinear orders", "method": {"name": "r²SCAN", "program": "dft", "known_error": "On metals of V to Ni other than oxides and halides in our tests, it told rightly whether a magnet has a net moment or is an antiferromagnet in 82 of 96, made strong magnets' net moments 14% too large on average, and gave moments to 13 of 22 that have no magnetic order. Its competing phases and elements may have used any of our builds. Put on one zero, their energies agreed within 0.13 meV per atom in nine of ten, but about one magnetic run in fifty ended in another state."}, "notes": ["The moments are spins alone, and a site's is that within a sphere whose radius is about 0.4 of its atom's shortest bond.", "A label such as Se1 counts that element's sites, in the structure's order.", "The values with spin–orbit coupling rest on a further run, with no atom moved and the spins started along c. All the others leave it out.", "The polarisation is averaged over about 0.1 eV.", "Moments that are too large can reverse the polarisation's sign, as they do in iron.", "In our tests r²SCAN made most magnetic metals' net moments too large, a few by over half. A weak moment can be several times too large, and even a large one may not be real.", "Without a U, r²SCAN can turn an insulating sulfide or selenide with moments into a metal, as r²SCAN did GaV₄S₈ in our tests, though most such metals had no gap in HSE06 either."], "caution": "Some of these results are doubtful; see the notes after them.", "structure": {"cell": {"a": 3.833, "b": 14.097, "c": 10.311}, "sites": [["Au", "4c", 0, 0.3368, 0.25], ["Cr", "4a", 0, 0, 0], ["Sn", "4c", 0, 0.6854, 0.25], ["Se", "4c", 0, 0.0432, 0.25], ["Se", "8f", 0, 0.3795, 0.0185]], "relaxed_in": "r²SCAN", "starting_structure": "a calculated one from the Open Quantum Materials Database"}, "values": {"magnetic_order": "ferromagnetic", "kind_of_order_is_decided_in_this_method": true, "net_moment_μB_per_formula_unit": 3.02, "magnetisation_T": 0.25, "site_moments_μB": {"Cr": 3.04, "Se1": -0.1, "Se2": -0.08}, "spin_polarisation_at_fermi_level_percent": 74, "with_spin_orbit": {"sizes_of_spin_moments_μB": {"Cr": 3.04}, "net_spin_moment_μB_per_formula_unit": 3.03}, "without_it_on_the_same_k_points": {"sizes_of_spin_moments_μB": {"Cr": 3.04}, "net_spin_moment_μB_per_formula_unit": 3.03}, "list_of_orders": [{"order": "parallel spins", "energy_meV_per_magnetic_atom": 0}, {"order": "spins opposed in none of the Cr–Cr pairs at 3.83 Å, none at 5.16 Å and all at 7.30 Å", "energy_meV_per_magnetic_atom": 6.7}, {"order": "spins opposed in none of the Cr–Cr pairs at 3.83 Å, all at 5.16 Å and all at 7.30 Å", "energy_meV_per_magnetic_atom": 11.1}, {"order": "spins opposed in none of the Cr–Cr pairs at 3.83 Å, half at 5.16 Å and all at 7.30 Å", "energy_meV_per_magnetic_atom": 14.8}]}, "ground_state": {"method": "r²SCAN", "program": "dft", "energy_above_hull_meV_per_atom": 43}, "notes_on_the_results": {"notes": ["By their coarse meshes of k-points, the list's energies can be several meV off.", "The pairs that Se bridges at over 140° are Cr–Se–Cr at 5.16 Å (153°).", "This is the lowest state found from nine collinear starts. The list's distances and energies, per Cr, are from rougher runs with fewer k-points, on the structure relaxed from parallel spins. With the full k-points, and relaxed only where that promised a gain, the best other state lies 6.2 meV per Cr higher. The list leaves out further states, from +15.1 up.", "It isn't a half-metal: the minority spin has a gap of 0.51 eV, but the Fermi level lies 0.09 eV below it."]}}